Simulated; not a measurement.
{"reaction": "[MoCl₅(H₂O)]⁻ + Cl⁻ ⇌ [MoCl₆]²⁻ + H₂O", "what": "Binding of Cl⁻, to give Mo(IV) with 6 × chloride, at a net charge of −2", "ligand": {"name": "chloride", "as_a_neutral_molecule": "HCl", "SMILES_without_its_movable_protons,_and_with_its_donors_numbered": "[Cl-:1]"}, "about": "An equilibrium in water at 25 °C and infinite dilution, of the sort that decides what wet etches, cleans and polishes dissolve and keep in solution. A complex here has one central atom, and is given in its lowest form found, with whatever number of bound waters that has. Ions and ligands are crossed to fill series, so many of these species would really precipitate, polymerise or react further, or form too slowly to be seen, and none of that is considered.", "series": ["Binding of Cl⁻, to give M(IV) with 6 × chloride, at a net charge of −2", "Binding of L, with a charge of −1, to give Mo(IV) with 6 × L, at a net charge of −2", "Binding of Cl⁻, to give Mo(IV) with n × chloride, at a net charge of +4 − n"], "method": {"solvent": "There are two models of the water, both inside a continuum. The fuller one gives each solute 12 explicit outer waters, beyond any that are bound to its centre. The other has no outer waters. The continuum has no hydrogen bonds, and hydrates small or highly charged ions too weakly, so without outer waters a reaction that neutralises charge is often too favourable by many powers of ten.", "structures": "The learned potential OrbMol-v2, with a cheap continuum and corrections from DFT, searched the number of bound waters, the donors, the protons' places, the shape and the conformation. The lowest forms were then relaxed in B3LYP-D4 by PySCF, in C-PCM water with SMD's radii, with def2-SVP on H to F, def2-TZVP on heavier atoms (less the main groups' f functions), and diffuse functions on N, chalcogens and halogens. They were ranked by their free energy in ωB97M-V, the main method, less 8 kJ/mol for each bound water, which is our estimate of its gain from outer waters. The lowest was given outer waters, as were any close second and any likely form with one or two more bound waters, which may last only among outer ones. The lowest of those was then taken, by that method and the potential's vibrations, or by DFT's own where those were in doubt. It's used in every method. The model with no outer waters uses the form from which that cluster was begun, which needn't be its own lowest. Except under its clusters, a species is described below as it is with no outer waters.", "outer_waters": "The learned potential searched about 250 arrangements of the outer waters on that form, and B3LYP-D4 relaxed the whole of the likeliest cluster in which the solute keeps its protons and ligands. Its vibrations are from one-sided differences of DFT's forces, less the potential's estimate of their anharmonic error. A solute X has the chemical potential of X(H₂O)₁₂, less that of (H₂O)₁₂ at a twelfth of the liquid's concentration. One minimum so stands for the liquid's many arrangements. Bound waters may come off as it relaxes, which leaves more than 12 outer ones, and those further ones are subtracted at water's own chemical potential. The solute's conformation isn't searched again among the waters, so it may keep an inner hydrogen bond that they would really open. A free ligand, or an ion with only water's ligands, usually has the mean of two or three independent searches. Any CCSD(T) value with outer waters is ωB97M-V's, plus what CCSD(T) changes in the reaction without them, in which each proton is for this counted as H₃O⁺ less H₂O. There is none if a species has another form among the waters.", "free_energies": "All methods share the terms for nuclear motion: a rigid rotor with B3LYP-D4's unscaled harmonic vibrations, from differences of its forces, with Grimme's free-rotor entropy for modes under about 100 cm⁻¹. Small imaginary wavenumbers, which waters' nearly free turns often give, count as real. The terms include the spin's multiplicity and the symmetry number, which for a complex and its clusters is that of its donors on the nearest ideal polyhedron, halved if it's chiral and its ligand isn't. A linear complex has the whole molecule's, if that is larger. Other forms, conformers and orbital degeneracy aren't counted. Solutes are at 1 mol/L, and water is the pure liquid.", "stand_ins": "So it searched again, with a closed-shell element standing in for the centre, for the forms and outer waters of [MoCl₅(H₂O)]⁻, and for the forms and outer waters of [MoCl₆]²⁻. DFT relaxed both results with the real element, and the second was taken if it was clearly lower or a new form.", "energies": "Final energies are single points by PySCF, in the def2-TZVPD basis with density fitting, in SMD's continuum of water at 25 °C, with SMD18's radii for Br and I and at least 2 Å for each metal. Elements past Kr have def2's scalar-relativistic core potentials, and there is no other relativity, no spin–orbit coupling and no counterpoise correction. The second continuum is C-PCM, with 1.2 times the van der Waals radii (1.32 Å for H, and at least 2.4 Å for metals) and no surface tensions. The values in a vacuum are on the same structures. There most ions with two or more negative charges don't bind their last electrons, which only the basis holds in. Open shells are unrestricted. Several fillings of the centre's open shell were tried where its levels lie close.", "water": "With outer waters, a water molecule's chemical potential is the step from (H₂O)₁₂ to (H₂O)₁₃, by the means of about 16 searches of each. Without them, it's that of one molecule in the continuum, at 55.34 mol/L.", "properties": "Charges, spins and Wiberg's bond orders are of ωB97M-V's orbitals in SMD, in intrinsic atomic orbitals that are built on the free atoms' Hartree–Fock orbitals. The frontier levels are that calculation's too, where the lowest empty one is often a diffuse state, and the dipole is about the centre of mass.", "tests": "Of 464 species that were searched again with twice the starts, 13 came out over 14 kJ/mol lower with outer waters, which is 2.5 powers of ten in a constant, and 13 as much higher. The largest fall was 25 kJ/mol. Of 925 searches of outer waters on ions that had several, 1 ended over 25 kJ/mol above their middle one, or the lower of two. Such a stray is left out, but wouldn't be noticed in a complex with a ligand, which nearly always has only one. In 189 reactions with no outer waters, ωB97M-V/def2-QZVPPD was 2.9 kJ/mol from the main method on average (4.2% of their free energies' mean size). In 189 reactions with no outer waters, ωB97M-V by Psi4 was 0.9 kJ/mol from the main method on average (1.3% of their free energies' mean size).", "runs": "The runs below include those on rival forms, whose warnings needn't apply to the forms that are used."}, "results": [{"model": "with 12 outer waters", "equation": "[MoCl₅(H₂O)]⁻ + Cl⁻ ⇌ [MoCl₆]²⁻ + H₂O", "known_error": "Against 553 binding constants that were measured, or follow from measured constants, ωB97M-V's values with 12 outer waters were 2.5 powers of ten off on average (50% of their mean size), with a mean error of +1.8. The other methods' average misses were: PBE0-D3(BJ) 3.3, r²SCAN-D4 2.9, CCSD(T) 2.5 (on 131). Between like-charged cases that differ only in the ion or the ligand, the 2741 changes were off by 67% of their measured mean size, and 92% of the 1754 of a power of ten or more had the right sign. Within one oxidation state, the 2708 changes were off by 67% of their measured mean size, and 92% of the 1736 of a power of ten or more had the right sign. The check of ωB97M-V, whose marks were 2 powers of ten, 50% and 85%, was missed. For the 270 with a ligand that we class, like this one, as binding by one donor, the mean error was +0.3, with a standard deviation of 1.9. For the 12 with this case's charges, the mean error was −0.8, with a standard deviation of 2.0. For the 39 with this ligand, the mean error was −1.0, with a standard deviation of 2.0. Too few have this ion to give an error for those.", "scatter": "Independent searches of one solute's outer waters scatter by about 6 kJ/mol, which here is a standard deviation of about 1.5 in the value.", "log₁₀ K of binding": {"ωB97M-V": -5.4, "PBE0-D3(BJ)": -6.1, "r²SCAN-D4": -6.8}, "agreement": "The 3 methods agree in sign, and span 1.4, or 26% of ωB97M-V's value. They share the structures and the model of the water, whose errors aren't in that spread."}, {"model": "with no outer waters", "equation": "[MoCl₅(H₂O)]⁻ + Cl⁻ ⇌ [MoCl₆]²⁻ + H₂O", "known_error": "Against 553 binding constants that were measured, or follow from measured constants, ωB97M-V's values with no outer waters were 9.3 powers of ten off on average (185% of their mean size), with a mean error of +9.3. The other methods' average misses were: PBE0-D3(BJ) 10.0, r²SCAN-D4 10.1, LC-ωPBE-D3(BJ) 10.4, CCSD(T) 9.1 (on 188). Between like-charged cases that differ only in the ion or the ligand, the 2741 changes were off by 121% of their measured mean size, and 93% of the 1754 of a power of ten or more had the right sign. Within one oxidation state, the 2708 changes were off by 120% of their measured mean size, and 93% of the 1736 of a power of ten or more had the right sign. The check of ωB97M-V, whose marks were 2 powers of ten, 50% and 85%, was missed. For the 270 with a ligand that we class, like this one, as binding by one donor, the mean error was +6.9, with a standard deviation of 5.1. For the 12 with this case's charges, the mean error was +3.5, with a standard deviation of 5.4. For the 39 with this ligand, the mean error was +8.3, with a standard deviation of 4.2. Too few have this ion to give an error for those.", "log₁₀ K of binding": {"ωB97M-V": 4.8, "PBE0-D3(BJ)": 5.2, "r²SCAN-D4": 4.7, "LC-ωPBE-D3(BJ)": 5.1}, "agreement": "The 4 methods agree in sign, and span 0.5, or 10% of ωB97M-V's value. They share the structures and the model of the water, whose errors aren't in that spread.", "in_another_continuum": {"ωB97M-V in C-PCM": 4.0}}], "free_energy's_parts_kJ_per_mol": {"ωB97M-V energy in a vacuum": 173.1, "ωB97M-V SMD solvation": -198.7, "B3LYP-D4 nuclear motion, with spin and symmetry": -2.0, "total with no outer waters": -27.7, "ωB97M-V change to the model with outer waters": 58.7, "total with 12 outer waters": 31.0}, "species": [{"species": "[MoCl₅(H₂O)]⁻", "spin": "triplet", "spins_tried": ["triplet", "singlet"], "ωB97M-V_⟨S²⟩": 2.014, "coordination_number": 6, "shape": "octahedral", "opposite_each_other": ["Cl and Cl", "Cl and Cl", "Cl and H₂O"], "bonds_to_the_centre": [{"donor": "Cl", "B3LYP-D4_lengths_Å": [2.38, 2.381, 2.385, 2.386, 2.386], "ωB97M-V_bond_orders": [0.71, 0.71, 0.71, 0.7, 0.7]}, {"donor": "H₂O", "B3LYP-D4_lengths_Å": [2.229], "ωB97M-V_bond_orders": [0.27]}], "ωB97M-V_charges_e": {"Mo": 1.25, "Cl, on average": -0.48, "H₂O": 0.18}, "ωB97M-V_spin_on_the_centre": 1.84, "most_positive_proton": {"on": "O", "ωB97M-V_charge_e": 0.44, "B3LYP-D4_bond_length_Å": 0.973}, "ωB97M-V_levels_eV": {"highest filled": -8.98, "lowest empty": -2.028}, "ωB97M-V_dipole_D": 8.67, "ωB97M-V_SMD_solvation_energy_kJ_per_mol": -226.5, "B3LYP-D4_zero_point_energy_kJ_per_mol": 80.3, "symmetry_number": 4, "searched": {"relaxations by the learned potential": 704, "constitutions ranked by DFT": 16, "forms that DFT began to relax": 23}, "its_clusters_with_outer_waters": [{"hydrogen_bonds_given_to_the_outer_waters": 2, "hydrogen_bonds_taken_from_them": 6, "ωB97M-V_charge_on_them_e": 0.04, "B3LYP-D4_bonds_to_the_centre_Å": {"Cl": [2.372, 2.375, 2.411, 2.438, 2.461], "H₂O": [2.022]}, "ωB97M-V_chemical_potential_less_that_with_no_outer_waters_kJ_per_mol": -17.4}]}, {"species": "Cl⁻", "spin": "singlet", "ωB97M-V_most_negative_donor's_charge_e": -1.0, "ωB97M-V_levels_eV": {"highest filled": -8.9, "lowest empty": 2.17}, "ωB97M-V_dipole_D": 0.0, "ωB97M-V_SMD_solvation_energy_kJ_per_mol": -269.7, "B3LYP-D4_zero_point_energy_kJ_per_mol": 0.0, "symmetry_number": 1, "its_clusters_with_outer_waters": [{"hydrogen_bonds_given_to_the_outer_waters": 0, "hydrogen_bonds_taken_from_them": 4, "ωB97M-V_charge_on_them_e": -0.25, "ωB97M-V_chemical_potential_less_that_with_no_outer_waters_kJ_per_mol": -32.2}, {"hydrogen_bonds_given_to_the_outer_waters": 0, "hydrogen_bonds_taken_from_them": 4, "ωB97M-V_charge_on_them_e": -0.27, "ωB97M-V_chemical_potential_less_that_with_no_outer_waters_kJ_per_mol": -30.5}, {"hydrogen_bonds_given_to_the_outer_waters": 0, "hydrogen_bonds_taken_from_them": 4, "ωB97M-V_charge_on_them_e": -0.26, "ωB97M-V_chemical_potential_less_that_with_no_outer_waters_kJ_per_mol": -31.9}]}, {"species": "[MoCl₆]²⁻", "spin": "triplet", "spins_tried": ["triplet", "singlet"], "ωB97M-V_⟨S²⟩": 2.014, "coordination_number": 6, "shape": "octahedral", "bonds_to_the_centre": [{"donor": "Cl", "B3LYP-D4_lengths_Å": [2.418, 2.418, 2.419, 2.419, 2.419, 2.419], "ωB97M-V_bond_orders": [0.64, 0.64, 0.64, 0.64, 0.63, 0.63]}], "ωB97M-V_charges_e": {"Mo": 1.2, "Cl, on average": -0.53}, "ωB97M-V_spin_on_the_centre": 1.85, "ωB97M-V_levels_eV": {"highest filled": -8.627, "lowest empty": -1.696}, "ωB97M-V_dipole_D": 0.0, "ωB97M-V_SMD_solvation_energy_kJ_per_mol": -664.1, "B3LYP-D4_zero_point_energy_kJ_per_mol": 16.1, "B3LYP-D4_symmetric_stretch_of_the_bonds_to_the_centre_cm⁻¹": 312, "symmetry_number": 24, "searched": {"relaxations by the learned potential": 704, "constitutions ranked by DFT": 6, "forms that DFT began to relax": 8}, "B3LYP-D4_harmonic_wavenumbers_cm⁻¹": "86 88 110 148 149 149 153 162 164 167 172 276 279 279 312", "B3LYP-D4_atoms_Å": "Mo 0.000 0.000 0.000; Cl 1.030 -2.106 -0.596; Cl -1.301 -1.124 1.700; Cl 1.301 1.124 -1.700; Cl 1.758 0.394 1.614; Cl -1.758 -0.394 -1.614; Cl -1.030 2.107 0.596", "its_clusters_with_outer_waters": [{"hydrogen_bonds_given_to_the_outer_waters": 0, "hydrogen_bonds_taken_from_them": 8, "ωB97M-V_charge_on_them_e": -0.33, "B3LYP-D4_bonds_to_the_centre_Å": {"Cl": [2.346, 2.364, 2.409, 2.433, 2.455, 2.483]}, "ωB97M-V_chemical_potential_less_that_with_no_outer_waters_kJ_per_mol": 0.7}], "the_first_cluster's_B3LYP-D4_atoms_Å": "Mo 0.000 0.000 0.000; Cl 1.674 -1.358 -1.232; Cl -1.070 -1.979 0.862; Cl 1.091 1.940 -0.744; Cl 1.434 -0.098 1.963; Cl -1.430 -0.054 -1.882; Cl -1.584 1.421 1.224; O 1.691 -3.834 0.963; H 2.006 -3.216 0.280; H 0.805 -3.486 1.164; O 0.365 4.029 2.063; H -0.034 3.239 1.655; H 1.287 4.093 1.692; O 3.796 2.136 -3.262; H 3.381 2.949 -2.936; H 3.046 1.572 -3.572; O 3.957 1.824 1.255; H 3.160 1.310 1.486; H 4.236 1.423 0.393; O 1.830 0.353 -4.024; H 1.692 -0.171 -3.210; H 0.968 0.765 -4.195; O 4.461 0.525 -1.106; H 4.268 1.135 -1.859; H 3.682 -0.062 -1.075; O 2.872 4.372 1.090; H 3.287 3.480 1.042; H 2.672 4.639 0.164; O 4.036 2.738 4.012; H 4.209 2.464 3.092; H 3.061 2.643 4.104; O 1.236 2.412 4.187; H 1.141 1.569 3.710; H 0.892 3.072 3.542; O -0.517 5.553 -0.207; H -0.273 5.152 0.654; H -1.138 4.897 -0.599; O -2.247 3.565 -1.149; H -2.082 2.870 -0.481; H -1.915 3.187 -1.978; O 1.968 5.347 -1.372; H 1.037 5.416 -1.040; H 1.937 4.677 -2.072"}], "run_times": ["a search by a learned potential (OrbMol-v2, with a cheap continuum), with single points and forces by B3LYP-D4 in C-PCM water in PySCF, 4 runs (10 to 12 atoms): 103 to 163 s each on 8 vCPUs (AMD EPYC, Intel Xeon).", "relaxation of the likeliest forms by B3LYP-D4 in C-PCM water, in PySCF, 8 runs (7 to 12 atoms): 103 to 953 s each on 8 vCPUs (AMD EPYC, Intel Xeon).", "a search by a learned potential (OrbMol-v2, with a cheap continuum and a closed-shell stand-in for the centre), with single points and forces by B3LYP-D4 in C-PCM water in PySCF, 4 runs (7 to 12 atoms): 86 to 210 s each on 8 vCPUs (AMD EPYC).", "a search by a learned potential (OrbMol-v2, with a cheap continuum), with single points by B3LYP-D4 in C-PCM water in PySCF (3 atoms): 18 s on 8 vCPUs (AMD EPYC).", "relaxation of the likeliest forms by B3LYP-D4 in C-PCM water, in PySCF (3 atoms): 17 s on 4 vCPUs (AMD EPYC).", "vibrations by B3LYP-D4 in C-PCM water, in PySCF (3 atoms): 5 s on 4 vCPUs (AMD EPYC).", "def2-TZVPD single points in PySCF, in four functionals in SMD water, and in ωB97M-V also in C-PCM and a vacuum, 9 runs (1 to 9 atoms): 9 to 614 s each on 4 vCPUs (AMD EPYC, Intel Xeon).", "vibrations by B3LYP-D4 in C-PCM water, in PySCF, 2 runs (7 to 9 atoms): 167 to 175 s each on 16 vCPUs (AMD EPYC, Intel Xeon).", "a search of outer waters by a learned potential (OrbMol-v2, with a cheap continuum), 5 runs (37 to 45 atoms): 419 to 767 s each on 32 vCPUs (AMD EPYC).", "relaxation with outer waters by B3LYP-D4 in C-PCM water, in PySCF, 7 runs (37 to 45 atoms): 310 to 5,746 s each on 16 vCPUs (AMD EPYC, Intel Xeon).", "a search of outer waters by a learned potential (OrbMol-v2, with a cheap continuum), with a closed-shell stand-in for the centre, 2 runs (43 to 45 atoms): 885 to 956 s each on 32 vCPUs (AMD EPYC).", "vibrations with outer waters by B3LYP-D4 in C-PCM water, in PySCF, 9 runs (37 to 45 atoms): 642 to 1,810 s each on 32 vCPUs (AMD EPYC).", "def2-TZVPD single points in PySCF, in three functionals in SMD water, 2 runs (43 to 45 atoms): 1,408 to 1,449 s each on 16 vCPUs (AMD EPYC, Intel Xeon).", "single point by B3LYP-D4 in C-PCM water, in PySCF (1 atoms): 11 s on 4 vCPUs (AMD EPYC).", "def2-TZVPD single points in PySCF, in three functionals in SMD water, 3 runs (37 atoms): 535 to 639 s each on 8 vCPUs (AMD EPYC, Intel Xeon)."]}